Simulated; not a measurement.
{"formula": "Na2CrZr2Se6", "space_group": "C2/m", "property": "magnetic ordering temperature, exchange couplings and magnons", "method": {"name": "r²SCAN fit to collinear orders' energies, with a classical Monte Carlo", "program": "The DFT code and UppASD 6.0.2", "known_error": "On insulators in our tests, it came within a quarter of the measured ordering temperature for 8 of 17, and was mostly too high."}, "notes": ["The couplings are from the energies of collinear orders, with the relaxed crystal held. 10 runs were made, in cells of up to 22 atoms. The k-meshes have 40 to 48 points.", "They are fitted to E = −Σ J e·e over pairs of unit vectors, so a positive J favours parallel spins. There are 5 couplings, out to 9.2 Å, which take in those of longer bonds. They have as many terms as there are energies, so nothing tests the fit.", "The Curie–Weiss temperature is much rougher than an ordering temperature, and can have the wrong sign where couplings compete.", "A coupling's neighbours are the number of such pairs that an atom of its first site has, on average.", "With the same couplings, quantum spins S would have mean-field and Curie–Weiss temperatures (S + 1)/S times as large as these classical ones.", "For Cr, Mn, Fe and Ni, r²SCAN's couplings are about 1.2 to 2.2 times too strong (judging by Alaei et al., arXiv:2504.15764). Classical spins order too low, which partly hides that in the temperature.", "The remaining notes are on the crystal's structure and ground state.", "r²SCAN can choose the wrong magnetic order, or give one to a crystal that really has none."], "caution": "The crystal's structure or ground state is in some doubt; see the notes after the results.", "values": {"neel_temperature_K": 11, "mean_field_temperature_K": 19, "curie_weiss_temperature_K": 0.58, "model_keeps_the_order": true, "magnon_bandwidth_meV": null, "mean_spins_with_what_they_induce_μB": {"Cr": 3.9}, "chief_couplings": [{"pair": "Cr–Cr", "distance_Å": 6.64, "neighbours": 2, "spins": "parallel", "J_meV": 0.61}, {"pair": "Cr–Cr", "distance_Å": 6.67, "neighbours": 4, "spins": "opposed", "J_meV": -0.83}, {"pair": "Cr–Cr", "distance_Å": 7.35, "neighbours": 2, "spins": "opposed", "J_meV": 0.71}, {"pair": "Cr–Cr", "distance_Å": 8.31, "neighbours": 2, "spins": "opposed", "J_meV": -0.24}, {"pair": "Cr–Cr", "distance_Å": 9.16, "neighbours": 4, "spins": "parallel", "J_meV": 0.33}]}, "structure": {"cell": {"a": 6.637, "b": 11.562, "c": 7.352, "beta": 107.33}, "sites": [["Na", "4g", 0, 0.1645, 0], ["Cr", "2c", 0, 0, 0.5], ["Zr", "4h", 0, 0.3289, 0.5], ["Se", "4i", 0.2532, 0, 0.2906], ["Se", "8j", 0.245, 0.165, 0.7211]], "relaxed_in": "r²SCAN", "starting_structure": "a calculated one from the Alexandria database"}, "ground_state": {"method": "r²SCAN", "program": "dft", "energy_above_hull_meV_per_atom": 16, "magnetic_order": "antiferromagnetic"}, "notes_on_the_results": {"notes": ["All of one atom's couplings add up to: Cr +4.91 meV. In such a sum each counts as positive where it favours this order. In the model, parallel spins lie 2.4 meV per spin above this order, with the structure held.", "Cooled in UppASD, the model ends in a spiral or canted state, 0.01 meV per spin below this order. That gain is only 0.3% of the cooled state's energy. In that state the Cr–Cr pairs at 7.35 Å that are opposed in this order have a mean cosine of −0.64, and the Cr–Cr pairs at 9.16 Å that are parallel in this order have a mean cosine of +0.77. That is so near to this order that it counts as the same.", "Since this order isn't stable in the model, it has no magnons.", "The remaining notes are on the crystal's structure and ground state.", "Calculated moments can open a gap as narrow as this crystal's in one that is really a metal, as r²SCAN's do in TaSe₂, though a real gap may also be wider."]}, "run_times": {"this_property": ["r²SCAN single point, 10 runs (22 atoms, spin-polarised): from 18 s to 40 s (both of those: 40 k-points) on 16 vCPUs (Intel Xeon), summing to 4.8 min.", "UppASD, classical Heisenberg Monte Carlo temperature scan with the model's ground state (2 spins and 14 couplings per cell, supercells of some thousands of spins): 95 s on 16 vCPUs (AMD EPYC).", "Together these used 1.7 vCPU-hours."]}}